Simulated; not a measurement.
{"material": "amorphous La₀.₇Ba₀.₃O₁.₃₅ on Si", "family": "amorphous insulators on silicon, germanium and other cubic channels", "design": {"channel": "Si", "host": "La", "guest": "Ba", "share": 0.3, "nitrogen": 0}, "what": "one periodic stack of amorphous La₀.₇Ba₀.₃O₁.₃₅ and Si(001), with two interfaces", "formula": "Ba13La30O74Si88", "method": "A stack is periodic, with two abrupt interfaces on Si(001), and has no native oxide, interlayer, hydrogen or fixed charge. The insulator has just enough extra anions to take the electrons of the faces' cut bonds. The insulator was melted and quenched between the faces by the learned potential PET-MAD, with every mass set to 25 u, under restraints that keep the channel whole, its back bonds free of anions, the anions apart and the film unpolarised. Then r²SCAN relaxed it for up to about eight steps at one k-point, with the channel's inner planes held, and lined up the two sides by the potentials at their atoms. The insulator's edges are medians over 6 cells of the glass alone, which PET-MAD quenched and r²SCAN relaxed. They are from PBE0 with 1/ε∞ of exact exchange, in one snapshot of PET-MAD's zero-point and 300 K vibrations. The channel's edges are HSE06's at r²SCAN's lattice, with the valence edge raised as spin–orbit coupling raises r²SCAN's. The code is our DFT code, but for the channel's lattice and spin–orbit shift and the glass's ε∞, which are VASP's.", "check_against_measurements": {"summary": "This method failed its check, against internal photoemission from one group on 12 channels and photoemission from seven groups on silicon. Between channels, a change in the insulator's conduction edge over the channel's valence edge was 0.68 eV off (root mean square), where 0.5 was allowed and predicting no change gives 0.70. A change of insulator was 0.69 eV off for electrons, against 0.64, and 0.87 for holes, against 0.92. Without silica, both were about twice as far off as predicting no change. Against internal photoemission, the conduction edges of insulators other than silica lay 0.5 eV too low on silicon, on average, and 0.5 eV too high on germanium. Barriers for holes were 0.7 eV too high on average, and Al₂O₃'s and HfO₂'s on silicon 0.9 to 2.3 eV too high. Nine of the alloy channels weren't compared, SiGe among them. The channel's gap, which the barrier for electrons subtracts, is unchecked, as are the density, the permittivity and the bonds.", "properties": {}}, "caveats": ["The potential feels no long-range field, and it sets where the ions near the interface end up, and so the interface's dipole. Melting eight pairs again in r²SCAN moved their mean barriers by up to 0.7 eV, and the standard errors leave that out.", "A stack has a gap if r²SCAN gives it over 0.3 eV at its one k-point. The others are averaged in, and the mean is unsound if they are the majority.", "By our own rule, a cell is partly crystallised if its cations' strongest Bragg peak is over half a perfect crystal's. Glassy ones have 0.15 to 0.4 of it, and some lie between.", "The hybrid's gaps of these glasses can miss those of real films by about 2 eV either way. Silica's is 9.9 eV against a measured 8.9 (Afanas'ev and Stesmans, 2000)."], "against_photoemission": "This very pair wasn't compared. In the check's AlLaO₃ on Si, the insulator's conduction edge over the channel's valence edge is within 0.1 eV of one group's measured value, and the barrier for holes is 0.36 eV above what follows from that group's gap of the insulator. In the check's LaLuO₃ on Si, the insulator's conduction edge over the channel's valence edge is 0.12 eV below one group's measured value, and the barrier for holes is 0.21 eV above what follows from that group's gap of the insulator. In the check's LaScO₃ on Si, the insulator's conduction edge over the channel's valence edge is 0.18 eV below one group's measured value, and the barrier for holes is within 0.1 eV of what follows from that group's gap of the insulator. This design may miss by another amount.", "this_stack": {"electron_barrier_ev": 1.522, "hole_barrier_ev": 2.019, "r2scan_gap_at_one_k_point_ev": 1.144}, "mean_of_all_stacks": {"electron_barrier_ev": 1.334, "hole_barrier_ev": 2.207, "percent_with_a_gap": 90.0}, "partly_crystallised": false, "strongest_bragg_peak_of_the_cations": 0.365, "mean_atom_of_the_channel_faces": {"bonds_to_insulator_anions": 2.0, "bonds_to_insulator_cations": 0.0, "bonds_along_the_face": 0.0, "share_with_under_four_bonds": 0.0}, "largest_force_left_ev_angstrom": 0.035, "quench_ps": 13.8, "structure_from_learned_potential": {"lattice_angstrom": [[10.88, 0.0, 0.0], [0.0, 10.88, 0.0], [0.0, 0.0, 34.511]], "sites_fractional": [["Si", 0.0263, 0.0046, 0.396], ["Si", 0.2114, 0.2351, 0.3974], ["Si", 0.0215, 0.5258, 0.3965], ["Si", 0.2524, 0.7174, 0.3887], ["Si", 0.5089, 0.0133, 0.3903], ["Si", 0.7217, 0.2295, 0.3977], ["Si", 0.5204, 0.5152, 0.3962], ["Si", 0.7194, 0.7348, 0.3959], ["Si", 0.1129, 0.3736, 0.3561], ["Si", 0.3667, 0.1345, 0.3562], ["Si", 0.1369, 0.8727, 0.3548], ["Si", 0.3843, 0.6081, 0.3509], ["Si", 0.6288, 0.3755, 0.3566], ["Si", 0.8739, 0.119, 0.3598], ["Si", 0.6208, 0.872, 0.3534], ["Si", 0.8728, 0.6298, 0.3584], ["Si", 0.9924, 0.2459, 0.3168], ["Si", 0.2528, 0.0029, 0.3152], ["Si", 0.9996, 0.7518, 0.3167], ["Si", 0.2455, 0.4911, 0.315], ["Si", 0.499, 0.254, 0.3164], ["Si", 0.7515, 0.9991, 0.3163], ["Si", 0.498, 0.7477, 0.314], ["Si", 0.7534, 0.5012, 0.3168], ["Si", 0.125, 0.125, 0.2758], ["Si", 0.375, 0.375, 0.2758], ["Si", 0.125, 0.625, 0.2758], ["Si", 0.375, 0.875, 0.2758], ["Si", 0.625, 0.125, 0.2758], ["Si", 0.875, 0.375, 0.2758], ["Si", 0.625, 0.625, 0.2758], ["Si", 0.875, 0.875, 0.2758], ["Si", 0.0, 0.0, 0.2364], ["Si", 0.25, 0.25, 0.2364], ["Si", 0.0, 0.5, 0.2364], ["Si", 0.25, 0.75, 0.2364], ["Si", 0.5, 0.0, 0.2364], ["Si", 0.75, 0.25, 0.2364], ["Si", 0.5, 0.5, 0.2364], ["Si", 0.75, 0.75, 0.2364], ["Si", 0.125, 0.375, 0.197], ["Si", 0.375, 0.125, 0.197], ["Si", 0.125, 0.875, 0.197], ["Si", 0.375, 0.625, 0.197], ["Si", 0.625, 0.375, 0.197], ["Si", 0.875, 0.125, 0.197], ["Si", 0.625, 0.875, 0.197], ["Si", 0.875, 0.625, 0.197], ["Si", 0.0, 0.25, 0.1576], ["Si", 0.25, 0.0, 0.1576], ["Si", 0.0, 0.75, 0.1576], ["Si", 0.25, 0.5, 0.1576], ["Si", 0.5, 0.25, 0.1576], ["Si", 0.75, 0.0, 0.1576], ["Si", 0.5, 0.75, 0.1576], ["Si", 0.75, 0.5, 0.1576], ["Si", 0.125, 0.125, 0.1182], ["Si", 0.375, 0.375, 0.1182], ["Si", 0.125, 0.625, 0.1182], ["Si", 0.375, 0.875, 0.1182], ["Si", 0.625, 0.125, 0.1182], ["Si", 0.875, 0.375, 0.1182], ["Si", 0.625, 0.625, 0.1182], ["Si", 0.875, 0.875, 0.1182], ["Si", 0.0051, 0.9939, 0.0789], ["Si", 0.2522, 0.2512, 0.0776], ["Si", 0.9974, 0.5004, 0.0785], ["Si", 0.26, 0.7463, 0.0791], ["Si", 0.4951, 0.0022, 0.0774], ["Si", 0.7596, 0.2437, 0.0786], ["Si", 0.5053, 0.494, 0.0783], ["Si", 0.7476, 0.7554, 0.0789], ["Si", 0.1192, 0.3712, 0.0387], ["Si", 0.3822, 0.1359, 0.0352], ["Si", 0.149, 0.884, 0.0408], ["Si", 0.3815, 0.6181, 0.0384], ["Si", 0.6462, 0.3788, 0.0397], ["Si", 0.8755, 0.1073, 0.0381], ["Si", 0.6161, 0.8724, 0.0383], ["Si", 0.8823, 0.6404, 0.0402], ["Si", 0.0162, 0.2172, 0.001], ["Si", 0.2423, 0.0264, 0.9951], ["Si", 0.038, 0.7459, 0.0049], ["Si", 0.23, 0.5158, 0.0018], ["Si", 0.5442, 0.2399, 0.9999], ["Si", 0.7257, 0.0038, 0.9977], ["Si", 0.522, 0.7221, 0.9975], ["Si", 0.7491, 0.5306, 0.0005], ["La", 0.8552, 0.7666, 0.9219], ["La", 0.9956, 0.4955, 0.5676], ["O", 0.7491, 0.931, 0.9577], ["La", 0.3508, 0.328, 0.5821], ["O", 0.8827, 0.6138, 0.5283], ["O", 0.8207, 0.1301, 0.8976], ["O", 0.1165, 0.2605, 0.7206], ["O", 0.6074, 0.9458, 0.8384], ["La", 0.2352, 0.8868, 0.7178], ["La", 0.8206, 0.4993, 0.838], ["O", 0.3244, 0.7425, 0.4294], ["O", 0.1244, 0.1155, 0.4111], ["O", 0.705, 0.9539, 0.6229], ["O", 0.4631, 0.4571, 0.4353], ["O", 0.622, 0.1221, 0.6893], ["O", 0.6123, 0.6316, 0.409], ["Ba", 0.5803, 0.9926, 0.7531], ["O", 0.6138, 0.1185, 0.4031], ["O", 0.1062, 0.648, 0.7168], ["O", 0.3261, 0.0247, 0.7642], ["Ba", 0.2369, 0.7581, 0.9259], ["O", 0.9325, 0.3121, 0.7911], ["O", 0.0797, 0.5428, 0.8119], ["La", 0.1376, 0.2032, 0.5089], ["La", 0.7493, 0.2934, 0.9278], ["O", 0.2452, 0.3492, 0.6397], ["O", 0.8558, 0.5293, 0.7376], ["O", 0.1389, 0.2811, 0.9018], ["O", 0.8432, 0.7182, 0.8043], ["O", 0.1224, 0.7532, 0.4936], ["La", 0.6294, 0.7457, 0.8245], ["O", 0.1601, 0.4027, 0.5331], ["La", 0.3348, 0.2763, 0.9229], ["O", 0.4703, 0.7563, 0.9551], ["La", 0.9111, 0.748, 0.7402], ["Ba", 0.7819, 0.0949, 0.8268], ["O", 0.0779, 0.8767, 0.7756], ["O", 0.0946, 0.1106, 0.8358], ["O", 0.4333, 0.8969, 0.5887], ["O", 0.989, 0.5066, 0.4419], ["O", 0.4912, 0.7279, 0.7724], ["Ba", 0.5328, 0.9583, 0.9108], ["O", 0.1375, 0.6258, 0.402], ["O", 0.9611, 0.1024, 0.5191], ["O", 0.9181, 0.3829, 0.8829], ["O", 0.235, 0.8296, 0.8543], ["La", 0.5426, 0.5587, 0.9102], ["O", 0.523, 0.3111, 0.9588], ["Ba", 0.6359, 0.7794, 0.5758], ["O", 0.6377, 0.1256, 0.9845], ["La", 0.4446, 0.0473, 0.5397], ["O", 0.7239, 0.8094, 0.7127], ["O", 0.3044, 0.0587, 0.6789], ["O", 0.8161, 0.4915, 0.9601], ["O", 0.6338, 0.6211, 0.9855], ["La", 0.6454, 0.4455, 0.532], ["O", 0.5937, 0.2122, 0.7822], ["O", 0.9514, 0.2599, 0.9608], ["La", 0.026, 0.093, 0.7602], ["La", 0.5596, 0.6697, 0.7137], ["La", 0.4957, 0.3176, 0.832], ["O", 0.3012, 0.3485, 0.7985], ["O", 0.4569, 0.9702, 0.4319], ["La", 0.8112, 0.0133, 0.6784], ["La", 0.2883, 0.0131, 0.8286], ["O", 0.6405, 0.4731, 0.8004], ["O", 0.7366, 0.2648, 0.4426], ["O", 0.6309, 0.9402, 0.5157], ["O", 0.6504, 0.3865, 0.8785], ["O", 0.1267, 0.1234, 0.984], ["O", 0.3649, 0.86, 0.5074], ["O", 0.5849, 0.6409, 0.5153], ["O", 0.5017, 0.1765, 0.6012], ["La", 0.4898, 0.0107, 0.6434], ["O", 0.3845, 0.4339, 0.8812], ["Ba", 0.8026, 0.0395, 0.4692], ["La", 0.5388, 0.7866, 0.4735], ["O", 0.2615, 0.4665, 0.9586], ["Ba", 0.6478, 0.337, 0.6379], ["Ba", 0.3656, 0.2451, 0.7292], ["O", 0.0483, 0.992, 0.6986], ["La", 0.4598, 0.2372, 0.4537], ["O", 0.7243, 0.6468, 0.8818], ["Ba", 0.2447, 0.5331, 0.4707], ["La", 0.9376, 0.699, 0.4727], ["La", 0.7098, 0.3627, 0.7483], ["Ba", 0.2091, 0.8167, 0.5636], ["O", 0.2935, 0.9854, 0.9531], ["O", 0.5732, 0.4482, 0.7048], ["O", 0.25, 0.3024, 0.4376], ["La", 0.0366, 0.7676, 0.8344], ["O", 0.5268, 0.4575, 0.586], ["O", 0.0125, 0.8183, 0.9651], ["O", 0.1263, 0.6261, 0.9908], ["O", 0.7981, 0.3726, 0.5736], ["O", 0.3979, 0.7738, 0.6861], ["La", 0.0325, 0.4583, 0.9319], ["Ba", 0.2414, 0.5849, 0.6571], ["La", 0.2367, 0.9174, 0.4593], ["O", 0.9972, 0.9319, 0.436], ["O", 0.247, 0.1427, 0.5632], ["La", 0.1127, 0.3311, 0.8354], ["O", 0.5018, 0.2797, 0.5148], ["O", 0.7543, 0.7951, 0.4378], ["La", 0.0161, 0.088, 0.9066], ["O", 0.4055, 0.1452, 0.873], ["O", 0.9453, 0.9008, 0.8803], ["O", 0.0224, 0.642, 0.8987], ["O", 0.8312, 0.0422, 0.7523], ["O", 0.9151, 0.1612, 0.6409], ["Ba", 0.3272, 0.6069, 0.8165], ["La", 0.1256, 0.1698, 0.6581], ["La", 0.0478, 0.4581, 0.7474], ["O", 0.4708, 0.6939, 0.8691], ["O", 0.314, 0.1045, 0.4842], ["O", 0.1244, 0.6291, 0.5974], ["Ba", 0.8136, 0.129, 0.5757]]}, "structure_after_r2scan": {"lattice_angstrom": [[10.88, 0.0, 0.0], [0.0, 10.88, 0.0], [0.0, 0.0, 34.511]], "sites_fractional": [["Si", 0.0207, 0.0099, 0.3946], ["Si", 0.2084, 0.2386, 0.3952], ["Si", 0.0201, 0.5254, 0.3952], ["Si", 0.2502, 0.7176, 0.3883], ["Si", 0.5069, 0.0172, 0.3906], ["Si", 0.7264, 0.2269, 0.3963], ["Si", 0.5176, 0.5124, 0.396], ["Si", 0.714, 0.7346, 0.396], ["Si", 0.1099, 0.3751, 0.3542], ["Si", 0.366, 0.136, 0.3556], ["Si", 0.134, 0.8739, 0.3552], ["Si", 0.3829, 0.6086, 0.3508], ["Si", 0.6297, 0.375, 0.3566], ["Si", 0.8711, 0.1177, 0.3573], ["Si", 0.6171, 0.8731, 0.3537], ["Si", 0.8702, 0.6316, 0.3584], ["Si", 0.9915, 0.2447, 0.3155], ["Si", 0.252, 0.0023, 0.3152], ["Si", 0.9991, 0.7516, 0.3167], ["Si", 0.2452, 0.492, 0.3144], ["Si", 0.4998, 0.2542, 0.3161], ["Si", 0.7489, 0.9965, 0.3156], ["Si", 0.4974, 0.7471, 0.3138], ["Si", 0.7527, 0.5013, 0.3166], ["Si", 0.125, 0.125, 0.2758], ["Si", 0.375, 0.375, 0.2758], ["Si", 0.125, 0.625, 0.2758], ["Si", 0.375, 0.875, 0.2758], ["Si", 0.625, 0.125, 0.2758], ["Si", 0.875, 0.375, 0.2758], ["Si", 0.625, 0.625, 0.2758], ["Si", 0.875, 0.875, 0.2758], ["Si", 0.0, 0.0, 0.2364], ["Si", 0.25, 0.25, 0.2364], ["Si", 0.0, 0.5, 0.2364], ["Si", 0.25, 0.75, 0.2364], ["Si", 0.5, 0.0, 0.2364], ["Si", 0.75, 0.25, 0.2364], ["Si", 0.5, 0.5, 0.2364], ["Si", 0.75, 0.75, 0.2364], ["Si", 0.125, 0.375, 0.197], ["Si", 0.375, 0.125, 0.197], ["Si", 0.125, 0.875, 0.197], ["Si", 0.375, 0.625, 0.197], ["Si", 0.625, 0.375, 0.197], ["Si", 0.875, 0.125, 0.197], ["Si", 0.625, 0.875, 0.197], ["Si", 0.875, 0.625, 0.197], ["Si", 0.0, 0.25, 0.1576], ["Si", 0.25, 0.0, 0.1576], ["Si", 0.0, 0.75, 0.1576], ["Si", 0.25, 0.5, 0.1576], ["Si", 0.5, 0.25, 0.1576], ["Si", 0.75, 0.0, 0.1576], ["Si", 0.5, 0.75, 0.1576], ["Si", 0.75, 0.5, 0.1576], ["Si", 0.125, 0.125, 0.1182], ["Si", 0.375, 0.375, 0.1182], ["Si", 0.125, 0.625, 0.1182], ["Si", 0.375, 0.875, 0.1182], ["Si", 0.625, 0.125, 0.1182], ["Si", 0.875, 0.375, 0.1182], ["Si", 0.625, 0.625, 0.1182], ["Si", 0.875, 0.875, 0.1182], ["Si", 0.0042, 0.9946, 0.0793], ["Si", 0.249, 0.2531, 0.0776], ["Si", 0.9964, 0.5017, 0.0785], ["Si", 0.2579, 0.748, 0.0789], ["Si", 0.494, 0.0025, 0.0779], ["Si", 0.7562, 0.2461, 0.0787], ["Si", 0.5032, 0.4956, 0.0781], ["Si", 0.7462, 0.7561, 0.0792], ["Si", 0.1151, 0.3724, 0.0382], ["Si", 0.3775, 0.1345, 0.0363], ["Si", 0.145, 0.8843, 0.0404], ["Si", 0.3779, 0.6193, 0.0382], ["Si", 0.6404, 0.3781, 0.039], ["Si", 0.8728, 0.1089, 0.0397], ["Si", 0.6147, 0.8732, 0.039], ["Si", 0.8797, 0.6415, 0.0405], ["Si", 0.0078, 0.2181, 0.001], ["Si", 0.2366, 0.0292, 0.9952], ["Si", 0.0335, 0.7483, 0.0039], ["Si", 0.2255, 0.5179, 0.0013], ["Si", 0.5356, 0.2366, 0.0], ["Si", 0.7256, 0.0063, 0.9992], ["Si", 0.5179, 0.7261, 0.9977], ["Si", 0.744, 0.5329, 0.0013], ["La", 0.8322, 0.7449, 0.927], ["La", 0.9672, 0.4837, 0.5677], ["O", 0.7567, 0.9352, 0.9596], ["La", 0.3097, 0.3234, 0.5848], ["O", 0.8518, 0.5924, 0.526], ["O", 0.7751, 0.1261, 0.8991], ["O", 0.0726, 0.2476, 0.7236], ["O", 0.5759, 0.9496, 0.8388], ["La", 0.1936, 0.8773, 0.7198], ["La", 0.7889, 0.4923, 0.8354], ["O", 0.3199, 0.7432, 0.4293], ["O", 0.121, 0.1196, 0.4078], ["O", 0.663, 0.9499, 0.6244], ["O", 0.4604, 0.4535, 0.4348], ["O", 0.5755, 0.1182, 0.6903], ["O", 0.6089, 0.6296, 0.4085], ["Ba", 0.5403, 0.9852, 0.7559], ["O", 0.6121, 0.1225, 0.4036], ["O", 0.0678, 0.6371, 0.718], ["O", 0.2823, 0.018, 0.7659], ["Ba", 0.229, 0.7635, 0.9248], ["O", 0.8874, 0.3102, 0.7949], ["O", 0.0344, 0.5373, 0.8136], ["La", 0.1096, 0.1993, 0.5083], ["La", 0.7299, 0.3037, 0.9276], ["O", 0.1967, 0.3416, 0.6404], ["O", 0.8211, 0.515, 0.7369], ["O", 0.1144, 0.2712, 0.9026], ["O", 0.8047, 0.7069, 0.8047], ["O", 0.1025, 0.7468, 0.4927], ["La", 0.597, 0.7478, 0.8281], ["O", 0.1421, 0.3958, 0.5338], ["La", 0.3095, 0.2641, 0.9238], ["O", 0.4655, 0.7621, 0.9555], ["La", 0.8731, 0.7332, 0.7405], ["Ba", 0.7357, 0.1226, 0.8266], ["O", 0.0321, 0.8624, 0.7755], ["O", 0.0534, 0.1, 0.8375], ["O", 0.3975, 0.8917, 0.5894], ["O", 0.9892, 0.5017, 0.4403], ["O", 0.453, 0.7274, 0.777], ["Ba", 0.5364, 0.9782, 0.9123], ["O", 0.1377, 0.6227, 0.4005], ["O", 0.9327, 0.1043, 0.5226], ["O", 0.8929, 0.3819, 0.8838], ["O", 0.198, 0.8268, 0.8542], ["La", 0.5089, 0.5531, 0.9109], ["O", 0.5065, 0.2997, 0.9582], ["Ba", 0.5959, 0.7739, 0.5782], ["O", 0.6328, 0.1242, 0.986], ["La", 0.4195, 0.0464, 0.5401], ["O", 0.6846, 0.8029, 0.7143], ["O", 0.2576, 0.045, 0.6794], ["O", 0.8117, 0.4987, 0.9606], ["O", 0.6302, 0.6251, 0.986], ["La", 0.6188, 0.445, 0.5347], ["O", 0.5415, 0.2093, 0.7807], ["O", 0.9329, 0.256, 0.9622], ["La", 0.9836, 0.0808, 0.7624], ["La", 0.5191, 0.6619, 0.7182], ["La", 0.4561, 0.323, 0.831], ["O", 0.2566, 0.3481, 0.7979], ["O", 0.4517, 0.977, 0.4322], ["La", 0.7669, 0.0078, 0.6806], ["La", 0.2563, 0.0117, 0.8308], ["O", 0.6053, 0.4652, 0.7983], ["O", 0.7618, 0.2582, 0.4399], ["O", 0.6099, 0.9342, 0.5178], ["O", 0.6215, 0.3795, 0.8772], ["O", 0.1212, 0.1268, 0.9848], ["O", 0.3461, 0.8582, 0.5069], ["O", 0.5493, 0.6367, 0.516], ["O", 0.4638, 0.1717, 0.6021], ["La", 0.4479, 0.0071, 0.6444], ["O", 0.3526, 0.4289, 0.8816], ["Ba", 0.787, 0.0363, 0.4702], ["La", 0.5244, 0.7872, 0.4741], ["O", 0.2587, 0.4685, 0.9583], ["Ba", 0.6091, 0.3324, 0.6391], ["Ba", 0.3263, 0.2347, 0.7303], ["O", 0.9991, 0.9806, 0.7003], ["La", 0.4452, 0.2301, 0.4537], ["O", 0.6917, 0.645, 0.8842], ["Ba", 0.2384, 0.5319, 0.4715], ["La", 0.9187, 0.6832, 0.473], ["La", 0.6688, 0.352, 0.7464], ["Ba", 0.1855, 0.807, 0.563], ["O", 0.2894, 0.9937, 0.9529], ["O", 0.5308, 0.4453, 0.705], ["O", 0.2439, 0.3074, 0.4352], ["La", 0.9972, 0.7615, 0.8363], ["O", 0.4895, 0.4528, 0.587], ["O", 0.0056, 0.8203, 0.9641], ["O", 0.1211, 0.6275, 0.9902], ["O", 0.7703, 0.3747, 0.5778], ["O", 0.3537, 0.7588, 0.6897], ["La", 0.0213, 0.4538, 0.9316], ["Ba", 0.2008, 0.5776, 0.6589], ["La", 0.2209, 0.9147, 0.4589], ["O", 0.988, 0.9454, 0.4356], ["O", 0.2201, 0.1397, 0.5612], ["La", 0.075, 0.322, 0.8375], ["O", 0.502, 0.2637, 0.5132], ["O", 0.7469, 0.7943, 0.4381], ["La", 0.9694, 0.0702, 0.9075], ["O", 0.3795, 0.1464, 0.8723], ["O", 0.9028, 0.8873, 0.8831], ["O", 0.0036, 0.638, 0.9008], ["O", 0.7838, 0.0553, 0.7537], ["O", 0.8708, 0.1528, 0.6429], ["Ba", 0.287, 0.6079, 0.8186], ["La", 0.0786, 0.1617, 0.6613], ["La", 0.013, 0.4479, 0.7496], ["O", 0.4332, 0.6881, 0.871], ["O", 0.2924, 0.1036, 0.4834], ["O", 0.086, 0.624, 0.598], ["Ba", 0.7737, 0.1232, 0.5768]]}, "definitions": "The barrier for holes is the channel's valence edge less the insulator's, and that for electrons is the insulator's conduction edge less the channel's. By our own rule, the glass's valence edge passes over one filled level for every 20 anions, which in oxides usually puts it 0.2 to 0.7 eV under the highest, and with nitrogen can put it further. Its conduction edge passes over up to as many empty levels that are spread over fewer than ten atoms.", "run_times": ["r²SCAN and HSE06 on the channel's crystal in our DFT code (8 atoms): 26 s on 16 vCPUs (Intel Xeon).", "melt, quench and vibrations of the glass with PET-MAD, 6 runs (94 atoms): 910 to 2,899 s each on 4 vCPUs (AMD EPYC, Intel Xeon).", "r²SCAN relaxation of the glass in our DFT code, 6 runs (94 atoms): 314 to 965 s each on 16 vCPUs (AMD EPYC, Intel Xeon).", "levels of the glass in our DFT code, once with HSE06 and twice with dielectric-dependent PBE0, 6 runs (94 atoms): 373 to 571 s each on 16 vCPUs (AMD EPYC, Intel Xeon).", "melt and quench of the insulator on the channel with PET-MAD, 10 runs (205 atoms): 444 to 1,368 s each on 16 vCPUs (AMD EPYC, Intel Xeon).", "r²SCAN relaxation of the stack in our DFT code, 10 runs (205 atoms): 143 to 849 s each on 16 vCPUs (AMD EPYC, Intel Xeon)."]}